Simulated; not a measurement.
{"formula": "CdReF6", "space_group": "R-3", "property": "altermagnetism and spin splitting", "method": {"name": "r²SCAN", "program": "dft", "known_error": "Its classing of a given order agreed with a second analysis for all 137 antiferromagnets in our tests, so it is as sure as the calculated order and structure."}, "notes": ["These values belong to the calculated collinear order, which may well not be the real one, and another order would have others.", "The values leave out spin–orbit coupling.", "The remaining notes are on the crystal's structure and ground state.", "With spin–orbit coupling a gap in r²SCAN is usually too narrow, so it needn't be nearer the real one than the gap without.", "The magnetic orders were compared without spin–orbit coupling, which is strong on Re, and can change which is lowest.", "r²SCAN can choose the wrong magnetic order, or give one to a crystal that really has none."], "caution": "The crystal's structure or ground state is in some doubt; see the notes after the results.", "structure": {"cell": {"a": 5.205, "c": 14.893}, "sites": [["Cd", "3a", 0, 0, 0], ["Re", "3b", 0, 0, 0.5], ["F", "18f", 0.0069, 0.3075, 0.5776]], "relaxed_in": "r²SCAN", "starting_structure": "a calculated one, made by putting other elements into a structure from the Materials Project or the Crystallography Open Database and relaxing it with the learned potential PET-OMat"}, "values": {"is_altermagnet": false, "largest_spin_moment_within_a_sphere_μB": 1.49}, "ground_state": {"method": "r²SCAN", "program": "dft", "energy_above_hull_meV_per_atom": 0, "magnetic_order": "antiferromagnetic"}, "notes_on_the_results": {"notes": ["In the calculated order, spins are opposed in 2/3 of the Re–Re pairs at 5.21 Å and in 1/3 at 5.80 Å. The real crystal's pattern can be another.", "It isn't an altermagnet, since a translation takes one spin's atoms to the other's, which makes the two spins' bands the same at every k-point. None of the orders that were searched is one.", "The remaining notes are on the crystal's structure and ground state.", "Without a U, the gap in r²SCAN of a compound with moments on an open d shell can be several times too narrow."]}}